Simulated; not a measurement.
{"property": "segregation of a dopant, solute or vacancy to a planar fault", "host": "Re", "host_structure": "hcp", "fault": "I2 stacking fault on (0 0 0 1)", "guest": "W on a site of Re", "series": ["Guests on sites of Re at the I2 stacking fault on (0 0 0 1) in hcp Re"], "definition": "A segregation energy is that of the cell with the guest at a site, less that with it at the reference, 12.3 Å from the fault's middle. A negative one means that the fault binds the guest.", "method": "r²SCAN, with plane waves and PAW, in a fixed periodic cell of 144 sites, in which the faults lie 27 Å apart and the guest 9.6 Å from its images. The learned potential PET-MAD, which knows no charge, relaxed 15 starts, with the guest or its neighbours pushed off each site. r²SCAN relaxed every atom, from each ideal site, keeping each start's symmetry. The plane waves faded out smoothly about a cutoff of 420 eV, with Gaussian smearing of 0.2 eV, and energies are taken to zero width. It was relaxed on 4×4×1 k-points, and its energy is on 7×7×2. The DFT code's search for lower electronic states ran on each final structure, on the coarser mesh, and included magnetic ones. PBEsol and RPBE repeated the main sites as single points on r²SCAN's structures, at 330 and 330 eV. The structures were scaled by 0.997 for PBEsol and 1.009 for RPBE, which brings the pure host to that functional's own volume. There is no spin–orbit coupling, and no vibration or temperature. Neighbours are listed out to 3.34 Å, or to 1.22 times the nearest one's distance if that is more.", "known_errors": "No segregation energy has been checked directly. The changes that they imply in an intrinsic fault's energy missed their check against four measured alloys of Cu and Ag, with 5 to 10% of solute: all fell, as measured, but the median error was 75% (8 mJ/m²), and the three of Cu fell too far. Wider or longer cells, or denser k-meshes, moved the energies of ten substitutional solutes in nonmagnetic elemental metals by 0.005 eV (5%) on average, and at most by 0.02. Larger cells weren't tried in compounds. A search with three times the starts and no symmetry changed one of 13 cases drawn at random, none of them an interstitial, by over 0.01 eV. That was Ni in TiN, by 0.06, which can leave its site in several directions. A metal's expansion is an estimate, corrected by the finer mesh's stress and a guessed stiffness, and can differ by 0.05 Å from its relaxed structure's.", "segregation_energy_on_the_site_nearest_the_fault's_middle_eV": {"r2SCAN": -0.239, "PBEsol": -0.218, "RPBE": -0.211}, "agreement": "The methods agree on the sign. They span 0.028, or 13% of their mean size.", "sites": [{"height_ang": -1.11, "segregation_energy_eV": {"r2SCAN": -0.239, "PBEsol": -0.218, "RPBE": -0.211}, "r2SCAN": {"without_the_guest": {"stacking": "cubic", "neighbours_ang": "3 Re at 2.731, 9 Re at 2.759", "bader_charge_e": -0.03}, "neighbours_ang": "3 Re at 2.752, 7 Re at 2.786, 2 Re at 2.792", "move_off_the_site_ang": 0.02, "bader_charge_e": 0.6, "segregation_on_the_coarser_mesh_eV": -0.239}}, {"height_ang": -3.36, "segregation_energy_eV": {"r2SCAN": -0.097, "PBEsol": -0.082, "RPBE": -0.083}, "r2SCAN": {"without_the_guest": {"stacking": "hexagonal", "neighbours_ang": "3 Re at 2.728, 9 Re at 2.759", "bader_charge_e": 0.03}, "neighbours_ang": "7 Re at 2.772, 3 Re at 2.777, 2 Re at 2.783", "move_off_the_site_ang": 0.02, "bader_charge_e": 0.66, "segregation_on_the_coarser_mesh_eV": -0.102}}, {"height_ang": -5.58, "segregation_energy_eV": {"r2SCAN": 0.015}, "r2SCAN": {"without_the_guest": {"stacking": "hexagonal", "neighbours_ang": "3 Re at 2.728, 3 Re at 2.749, 6 Re at 2.759", "bader_charge_e": 0.0}, "neighbours_ang": "3 Re at 2.762, 1 Re at 2.764, 8 Re at 2.774", "move_off_the_site_ang": 0.02, "bader_charge_e": 0.63, "segregation_on_the_coarser_mesh_eV": 0.019}}, {"height_ang": -10.04, "segregation_energy_eV": {"r2SCAN": 0.007}, "r2SCAN": {"without_the_guest": {"stacking": "hexagonal", "neighbours_ang": "3 Re at 2.735, 3 Re at 2.747, 6 Re at 2.759", "bader_charge_e": 0.0}, "neighbours_ang": "2 Re at 2.767, 10 Re at 2.773", "move_off_the_site_ang": 0.01, "bader_charge_e": 0.63, "segregation_on_the_coarser_mesh_eV": 0.006}}, {"height_ang": -12.28, "role": "the reference", "stands_at_eV": 0.0, "r2SCAN": {"without_the_guest": {"stacking": "hexagonal", "neighbours_ang": "3 Re at 2.735, 3 Re at 2.747, 6 Re at 2.759", "bader_charge_e": 0.0}, "neighbours_ang": "2 Re at 2.766, 10 Re at 2.774", "move_off_the_site_ang": 0.01, "bader_charge_e": 0.63}}], "change_in_the_fault's_energy_for_each_percent_of_those_sites_mJ_per_m2": {"about": "It's an estimate for dilute guests spread at random, with no segregation. One part sums the energies on the 6 atomic planes of Re nearest the fault, and is uncertain by about 1.0, from the reference alone. The other is from the clean fault's energies in the DFT code under biaxial strains of ±2%, as each per cent changes the lattice by +0.033%, taken as alike along all axes.", "r2SCAN": -15.7, "its_parts": {"from_the_sites": -15.6, "from_the_lattice": -0.1}}, "relaxation_volume_at_the_reference_from_the_cell's_pressure_r2SCAN_ang3": 1.4, "clean_fault_r2SCAN": {"energy_mJ_per_m2": 201, "expansion_along_the_normal_ang": 0.01, "volume_for_each_site_ang3": 14.71}, "perfect_crystal_r2SCAN": {"space_group": "P6_3/mmc (194)", "unstrained_cell_to_which_the_indices_refer": {"a_ang": 2.759, "b_ang": 2.759, "c_ang": 4.461, "alpha": 90.0, "beta": 90.0, "gamma": 120.0}, "bulk_modulus_at_fixed_shape_and_sites_GPa": 387}, "structures_r2SCAN": {"about": "The atoms are those nearest the guest, in Å from it, with z along the fault's normal.", "cell_ang": [[8.276, -4.778, 0.0], [0.0, 9.557, 0.0], [-1.379, -0.796, 26.776]], "at_a_height_of_-1.11_ang": ["W 0.000 0.000 0.000", "Re 0.002 -1.614 2.229", "Re -1.397 0.808 2.229", "Re 1.399 0.808 2.230", "Re 1.397 2.410 -0.022", "Re 2.786 0.005 -0.022", "Re -1.388 -2.415 -0.022", "Re 1.389 -2.415 -0.022", "Re -2.785 0.005 -0.022", "Re -1.396 2.411 -0.022", "Re -1.382 -0.798 -2.288", "Re 0.003 1.601 -2.287", "Re 1.388 -0.798 -2.287", "Re -2.742 -1.583 2.193", "Re 2.745 -1.584 2.193", "Re 0.001 3.169 2.193", "Re 0.003 -3.173 -2.267", "Re -2.746 1.589 -2.267", "Re 2.752 1.589 -2.267", "Re -0.001 -0.001 -4.487", "Re -0.001 1.590 4.454", "Re 1.377 -0.796 4.454", "Re -1.380 -0.797 4.455", "Re -1.376 -3.992 2.205", "Re 1.378 -3.992 2.205", "Re -4.146 0.804 2.205", "Re -2.768 3.190 2.205", "Re -4.135 -2.387 -0.019", "Re 0.000 4.776 -0.019", "Re 4.136 -2.387 -0.019"], "at_the_reference": ["W 0.000 0.000 0.000", "Re 1.379 0.796 2.262", "Re 1.378 0.796 -2.264", "Re 1.384 2.402 -0.003", "Re 2.772 -0.002 -0.003", "Re 1.385 -2.402 -0.004", "Re -1.388 2.401 -0.004", "Re -1.389 -2.401 -0.004", "Re -0.009 -1.605 2.262", "Re -2.774 -0.002 -0.004", "Re -1.395 0.795 2.262", "Re -0.009 -1.605 -2.264", "Re -1.394 0.794 -2.264", "Re 2.743 -1.593 2.224", "Re -0.008 3.172 2.224", "Re 2.743 -1.593 -2.226", "Re -0.008 3.172 -2.226", "Re -2.760 -1.593 2.225", "Re -2.760 -1.593 -2.227", "Re -0.004 -0.002 4.465", "Re -0.003 -0.002 -4.472", "Re 2.757 3.182 -2.236", "Re 4.135 0.797 -2.236", "Re 4.136 2.388 -0.003", "Re 1.369 -3.992 2.234", "Re -2.773 3.182 2.234", "Re 1.369 -3.992 -2.235", "Re -2.773 3.182 -2.235", "Re -0.002 4.778 -0.003", "Re 4.137 -2.391 -0.003"]}, "run_times": ["r²SCAN relaxation of the perfect crystal, in the DFT code (2 atoms): 23 s on 8 vCPUs (AMD EPYC).", "r²SCAN relaxation of a fault, with single points of it and of the perfect crystal, in the DFT code (12 atoms): 305 s on 16 vCPUs (AMD EPYC).", "a search of a guest's sites and forms on the learned potential PET-MAD (144 atoms): 65 s on 16 vCPUs (Intel Xeon).", "r²SCAN runs of the wide cell without a guest, in the DFT code, 2 runs (144 atoms): 234 to 672 s each on 16 vCPUs (AMD EPYC, Intel Xeon 6975P-C).", "r²SCAN relaxation and single point of a guest at one site, in the DFT code, 5 runs (144 atoms): 2,465 to 6,990 s each on 16 vCPUs (AMD EPYC, Intel Xeon).", "PBEsol search for the perfect crystal's volume, in the DFT code (2 atoms): 11 s on 8 vCPUs (AMD EPYC).", "PBEsol single points on r²SCAN's structures, in the DFT code, 3 runs (144 atoms): 1,137 to 2,633 s each on 16 vCPUs (AMD EPYC 9755, Intel Xeon, Intel Xeon Platinum 8488C).", "RPBE search for the perfect crystal's volume, in the DFT code (2 atoms): 14 s on 8 vCPUs (AMD EPYC).", "RPBE single points on r²SCAN's structures, in the DFT code, 3 runs (144 atoms): 755 to 958 s each on 16 vCPUs (AMD EPYC, Intel Xeon 6975P-C)."]}